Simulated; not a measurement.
{"formula": "Tl5I2Cl3", "space_group": "C2/m", "property": "relaxed structure and formation energy", "method": {"name": "r²SCAN+rVV10", "program": "our DFT code"}, "notes": ["A learned potential took the relaxation's first steps, and DFT finished it. No distortion of lower symmetry was looked for, except any that an order of spins or orbitals brings, so the crystal may be unstable against one.", "The values with spin–orbit coupling rest on a further run, with no atom moved. All the others leave it out. In our tests on six compounds, our DFT code and VASP differed by 0.01 eV per atom on average in the coupling's effect on the formation energy.", "The hull is built from a list of measured and predicted phases of these elements, in the same method. Most of those were relaxed by a learned potential and then loosely by DFT, which in a few left the potential's cell as it was.", "Without spin–orbit coupling, which lowers free atoms of Tl, Pb, Bi and Po, the cohesive energy is too high.", "A label such as Tl1 counts that element's sites, in the structure's order.", "The formation energy is relative to hcp Tl, solid I₂ and Cl₂ molecules.", "Our list of phases has no other structure of this formula, so none was compared.", "Without spin–orbit coupling, the gap in r²SCAN+rVV10 of a halide of Tl or Pb is typically about 10% too narrow.", "With spin–orbit coupling a gap in r²SCAN+rVV10 is usually too narrow, so it needn't be nearer the real one than the gap without."], "structure": {"cell": {"a": 16.591, "b": 4.673, "c": 11.465, "beta": 125.59}, "sites": [["Tl", "2a", 0, 0, 0], ["Tl", "4i", 0.0894, 0, 0.4219], ["Tl", "4i", 0.2929, 0, 0.1961], ["I", "4i", 0.3446, 0, 0.7353], ["Cl", "2d", 0, 0.5, 0.5], ["Cl", "4i", 0.1183, 0, 0.8651]], "relaxed_in": "r²SCAN+rVV10", "before_relaxation": {"source": "a calculated one from the Alexandria database", "space_group": "C2/m", "cell": {"a": 16.932, "b": 4.699, "c": 12.09, "beta": 126.16}, "sites": [["Tl", "2a", 0, 0, 0], ["Tl", "4i", 0.0881, 0, 0.4111], ["Tl", "4i", 0.2979, 0, 0.1944], ["I", "4i", 0.3385, 0, 0.7348], ["Cl", "2d", 0, 0.5, 0.5], ["Cl", "4i", 0.1172, 0, 0.872]]}}, "values": {"formation_energy_eV_per_atom": -0.978, "energy_above_hull_meV_per_atom": 41, "cohesive_energy_eV_per_atom": 2.84, "band_gap_eV": 2.35, "gap_is_direct": true, "least_direct_gap_eV": 2.35, "density_g_per_cm3": 6.35, "volume_Å3_per_atom": 36.14, "magnetic_order": "none", "formation_energy_with_spin_orbit_eV_per_atom": -0.892, "band_gap_with_spin_orbit_eV": 2.06, "least_direct_gap_with_spin_orbit_eV": 2.09, "dimensions_of_bonding": 3, "is_polar": false, "nearest_neighbours_Å": {"Tl–Cl": 3.05, "Tl–I": 3.49}, "neighbours": {"Tl1": "2 Cl at 3.13 Å (180° apart) and 4 I at 3.49 Å [TlCl₂I₄ octahedron, angles 84 to 96°]", "Tl2": "3 Cl (1 at 3.08 and 2 at 3.16 Å) and 3 I (2 at 3.49 and 1 at 3.62 Å) [TlCl₃I₃ octahedron, angles 83 to 101°]", "Tl3": "4 Cl (2 at 3.05 and 2 at 3.16 Å) and 2 I at 3.66 Å [TlCl₄I₂ octahedron, angles 79 to 100°]", "I": "7 Tl (4 at 3.49, 1 at 3.62 and 2 at 3.66 Å)", "Cl1": "6 Tl at 3.16 Å", "Cl2": "5 Tl at 3.05 to 3.16 Å"}, "shortest_distances_of_other_pairs_Å": {"Tl–Tl": 3.99}, "lowest_mixture_of_other_formulas": [{"formula": "TlCl", "space_group": "Pm-3m", "share_of_atoms": 0.6, "formation_energy_eV_per_atom": -1.214, "structure_is_from": "the Materials Project"}, {"formula": "TlI", "space_group": "Cmcm", "share_of_atoms": 0.4, "formation_energy_eV_per_atom": -0.724, "structure_is_from": "the Materials Project"}], "energy_above_that_mixture_meV_per_atom": 41}, "notes_on_the_results": {"notes": ["Through its 4 I and 2 Cl, Tl1 shares faces with 4 Tl, edges with 2 Tl, and corners with 16 Tl (Tl–Cl/I–Tl 119 to 135°). Through its 3 I and 3 Cl, Tl2 shares a face with 1 Tl, edges with 10 Tl, and corners with 9 Tl (Tl–Cl/I–Tl 127 to 180°). Through its 2 I and 4 Cl, Tl3 shares a face with 1 Tl, edges with 9 Tl, and corners with 8 Tl (Tl–Cl/I–Tl 119 to 180°).", "No moments survive from a start with parallel spins.", "The band gap is direct, at the zone-boundary point k = (0, 0, 0.5). Here k is in the reciprocal axes of the conventional cell."], "on_the_method": {"known_error": "On compounds with a large volume per atom in our tests, it missed measured formation enthalpies by 0.06 eV per atom and volumes by 1.7% on average. Its competing phases and elements may have used any of our builds. Put on one zero, their energies agreed within 0.13 meV per atom in nine of ten, but about one magnetic run in fifty ended in another state."}}, "run_times": {"relaxation_and_ground_state": ["The learned potential PET-MAD, first guess at the structure, which DFT may not use (10 atoms): 13 s on 4 vCPUs (Intel Xeon).", "Our DFT code, r²SCAN+rVV10 single point, 2 runs (10 atoms): 10 s (24 k-points) and 23 s (30 k-points, spin-polarised) on 4 vCPUs (Intel Xeon 6975P-C).", "Our DFT code, r²SCAN+rVV10 relaxation, 2 runs (10 atoms): 21 s (30 k-points, 7 steps) and 22 s (120 k-points, 2 steps) on 4 vCPUs (Intel Xeon).", "Our DFT code, r²SCAN+rVV10 single point with band energies (10 atoms, 30 k-points, bands at 66 k-points): 9 s on 16 vCPUs (Intel Xeon 6975P-C).", "Our DFT code, r²SCAN+rVV10 single point with band energies (10 atoms, 30 k-points, bands at 10 k-points): 11 s on 4 vCPUs (Intel Xeon 6975P-C).", "Our DFT code, r²SCAN+rVV10+SOC single point with band energies (10 atoms, 24 k-points, bands at 9 k-points): 25 s on 4 vCPUs (Intel Xeon 6975P-C).", "Our DFT code, r²SCAN+rVV10+SOC single point with band energies (10 atoms, 24 k-points, with a search for the band edges over many further k-points): 12 s on 16 vCPUs (Intel Xeon).", "Together these used 14 vCPU-minutes."]}}